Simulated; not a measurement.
{"formula": "CsMnI2Cl", "space_group": "P4/mmm", "property": "Bader charges", "method": {"name": "r²SCAN+U+rVV10 (U = 1.7 eV on Mn), with Bader's analysis of the density", "program": "our DFT code", "known_error": "In our tests on over 100 crystals, our DFT code's and VASP's mean charges of an element differed by 0.01 e in the median, and by about 0.3 e at most, in perchlorates, where our DFT code's match a calculation with all the electrons."}, "notes": ["A Bader charge is not an oxidation state: in a salt it's usually smaller, and in an alloy it also counts how the atoms share the space.", "Our own script averages the atoms' charges, and gives any maximum of the density on a bond between two like atoms of a non-metal or metalloid to those atoms.", "The values leave out spin–orbit coupling.", "The remaining notes are on the crystal's structure and ground state.", "In our tests on five chlorides and bromides, the gap in r²SCAN with a U was up to 1.5 eV too narrow.", "With spin–orbit coupling a gap in r²SCAN+U+rVV10 is usually too narrow, so it needn't be nearer the real one than the gap without.", "r²SCAN+U+rVV10 can choose the wrong magnetic order, or give one to a crystal that really has none."], "caution": "The crystal's structure or ground state is in some doubt; see the notes after the results.", "values": {"mean_charges_e": {"Cs": 0.83, "Mn": 1.33, "I": -0.69, "Cl": -0.78}, "mean_basin_volumes_Å3": {"Cs": 37.6, "Mn": 12.9, "I": 45.7, "Cl": 31.4}}, "structure": {"cell": {"a": 5.887, "c": 5}, "sites": [["Cs", "1a", 0, 0, 0], ["Mn", "1d", 0.5, 0.5, 0.5], ["I", "2e", 0, 0.5, 0.5], ["Cl", "1c", 0.5, 0.5, 0]], "relaxed_in": "r²SCAN+U+rVV10 (U = 1.7 eV on Mn)", "starting_structure": "a calculated one from the Alexandria database"}, "ground_state": {"method": "r²SCAN+U+rVV10", "program": "our DFT code", "energy_above_hull_meV_per_atom": 48, "magnetic_order": "antiferromagnetic"}, "notes_on_the_results": {"notes": ["The remaining notes are on the crystal's structure and ground state.", "The crystal's relaxation moved far from the starting structure.", "The crystal's relaxation began in space group I4cm with 10 atoms in the primitive cell, and ended within 0.03 Å of the higher symmetry of space group P4/mmm."]}, "run_times": {"this_property": ["Our DFT code, r²SCAN+U+rVV10 single point with Bader charges (10 atoms, 5×5×5 k-mesh, spin-polarised): 1.9 min on 4 vCPUs (Intel Xeon)."]}}